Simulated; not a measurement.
{"formula": "HgCdSe2", "space_group": "Cm", "property": "spin–orbit splittings at the band edges", "method": {"name": "r²SCAN with spin–orbit coupling", "program": "dft", "known_error": "In our tests on 11 semiconductors with no atom heavier than tellurium, r²SCAN's split-off energies were typically 5% under the measured ones (in Carrier and Wei, arXiv:cond-mat/0403409), while its gaps are usually too narrow, and its spin splittings have had only one test against measurement (Sakano et al., arXiv:1205.3005)."}, "notes": ["The bands, and so the gap, were made self-consistent with spin–orbit coupling, with no atom moved.", "The remaining notes are on the crystal's structure and ground state.", "The ground state's two gaps alone don't show whether spin–orbit coupling has inverted the bands."], "caution": "Some of these results are doubtful; see the notes after them.", "values": {"r²SCAN_gap_without_the_coupling_eV": 0.21, "r²SCAN_gap_with_the_coupling_eV": 0.12, "valence_spin_splitting_meV": 0, "valence_spin_splitting_coefficient_α_eV_Å": 0.65, "conduction_spin_splitting_meV": 7, "conduction_spin_splitting_coefficient_α_eV_Å": 0.96}, "structure": {"cell": {"a": 16.008, "b": 4.331, "c": 7.487, "beta": 117.76}, "sites": [["Hg", "2a", 0, 0, 0], ["Hg", "2a", 0.249, 0, 0.5837], ["Cd", "2a", 0.4988, 0, 0.4993], ["Cd", "2a", 0.7498, 0, 0.0858], ["Se", "2a", 0.0607, 0, 0.3967], ["Se", "2a", 0.312, 0, 0.3114], ["Se", "2a", 0.563, 0, 0.8946], ["Se", "2a", 0.8118, 0, 0.8143]], "relaxed_in": "r²SCAN+rVV10", "starting_structure": "a calculated one from the Alexandria database"}, "ground_state": {"method": "r²SCAN+rVV10", "program": "dft", "energy_above_hull_meV_per_atom": 19, "magnetic_order": "none"}, "notes_on_the_results": {"notes": ["In so narrow a gap the coupling may have inverted the bands, which this calculation doesn't check.", "r²SCAN's gap with the coupling, 0.12 eV, is well under HSE06's with spin–orbit coupling, 0.54, which can make the spin splittings many times too large.", "Without the coupling, the valence edge at Γ has three levels within 78 meV. With it, the second pair of levels there lies 44 meV lower than the first, and the third 316 meV lower. The closest fit to one threefold level has a split-off energy of 287 meV. That doesn't count as a value, since the coupling may have carried them past the other edge.", "Without the coupling, the conduction edge isn't a threefold level that lies clear of the other bands, so it gets no split-off energy.", "Spins at the valence edge: the band's two branches lie within 1 meV of each other. Near Γ they part by 2αk, with a linear coefficient α of 0.65 eV Å along [0 1 0] and next to nothing across it. The spins keep mostly to one axis, along [1 0 1]. Their component along it makes up 100% of their squared length, with each direction of k weighted by its splitting squared. Rashba's pattern makes up 50% of the spins' squared length, with the same weights.", "Spins at the conduction edge: the band's two branches lie 7.1 meV apart. The edge lies 0.004 Å⁻¹ from Γ, where time reversal makes them meet, and 1.0 meV lower than the band there. Near Γ they part by 2αk, with a linear coefficient α of 0.96 eV Å roughly along [0 0 1], 0.68 along [0 1 0], and next to nothing at right angles to both. The spins mix Rashba's pattern with Dresselhaus's. Their component along any one axis makes up at most 67% of their squared length, with each direction of k weighted by its splitting squared. Rashba's pattern makes up 84% of the spins' squared length, with the same weights.", "The remaining notes are on the crystal's structure and ground state.", "In r²SCAN+rVV10, a gap as narrow as this crystal's is often half the real one, or less."]}, "run_times": {"this_property": ["r²SCAN single point, 2 runs (8 atoms): 12 s (48 k-points) and 33 s (200 k-points) on 4 vCPUs (AMD EPYC).", "r²SCAN single point with band energies (8 atoms, 120 k-points, bands at 146 k-points): 20 s on 16 vCPUs (AMD EPYC).", "r²SCAN single point with band energies, 2 runs (8 atoms, 120 k-points, bands at 5 k-points): 21 to 25 s each on 4 vCPUs (AMD EPYC).", "r²SCAN+SOC single point with band energies (8 atoms, 64 k-points, with a search for the band edges over many further k-points): 53 s on 16 vCPUs (AMD EPYC).", "Together these used 26 vCPU-minutes."]}}